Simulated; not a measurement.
{"formula": "CoIr", "space_group": "Pmmn", "property": "orbital make-up of the electronic states", "method": {"name": "r²SCAN, with Löwdin's projections of the states", "program": "our DFT code", "known_error": "In our tests on 61 crystals, our DFT code and VASP agreed within 0.05 eV on a centre and 1 point on a share nine times in ten, but another choice of orbitals often changes a share by 10 to 60% of itself, and typically moves a centre by 0.1 eV, or by 0.3 for an early metal's d and 0.7 for a metal's p."}, "notes": ["Our DFT code projects the states on free atoms' orbitals, made orthogonal by Löwdin's method, and our own script averages over energy, so counts and shares are approximate.", "A shell's centre is the mean energy of the middle 80% of its filled states, over all its element's atoms, and its marks are the means around their 10% and 90% points. Its count includes its share of the bonds, so a formally empty shell has one too.", "Energies are from the Fermi level, and states are counted down to −12 eV. A shell may have gaps between its marks, so its centre is a mean and needn't be a level. Weight in a distant band can pull a mark far out, and the centre too.", "Densities of states are of both spins, and are converged to about 5%, except beside narrow peaks and in dips. Those at the Fermi level are averaged over about 0.1 eV, so beside a steep edge they take in its tail.", "The rest of the states lies in shells that aren't named, such as most elements' outer s, or in no orbital, as between the atoms. Most metals' empty p shells aren't projected on, so their neighbours' counts and shares take in part of that weight.", "These states are calculated without spin–orbit coupling, which would split Ir 5d.", "The remaining notes are on the crystal's structure and ground state.", "r²SCAN puts the magnetic metals Cr, Fe and Co too low in energy beside many of their compounds, so one that has been made can seem unstable, most of all where that element is among its competing phases.", "r²SCAN can give a metal moments that are too large, or that the real one lacks, and can choose the wrong order."], "caution": "The crystal's structure or ground state is in some doubt; see the notes after the results.", "values": {"filled_shells": {"Co 3d": {"electrons_per_atom": 7.7, "centre_eV": -2.73, "lower_mark_eV": -5.0, "upper_mark_eV": -0.7}, "Ir 5d": {"electrons_per_atom": 7.9, "centre_eV": -3.9, "lower_mark_eV": -6.6, "upper_mark_eV": -0.9}}, "states_at_the_fermi_level_per_eV_per_atom": 0.79, "mean_states_per_eV_per_atom_in_ranges_from_the_fermi_level": {"−1.5 to 0 eV": 1.19, "−0.3 to 0 eV": 0.9, "0 to 0.3 eV": 0.8, "0 to 1.5 eV": 1.07}, "shares_at_the_fermi_level_percent": {"Co 3d": 50, "Ir 5d": 43, "the rest": 7}, "states_at_the_fermi_level_per_eV_per_atom_of_its_element": {"Co 3d": 0.79, "Ir 5d": 0.68}}, "structure": {"origin_choice": 2, "cell": {"a": 2.668, "b": 4.251, "c": 4.517}, "sites": [["Co", "2a", 0.25, 0.25, 0.0776], ["Ir", "2b", 0.25, 0.75, 0.4166]], "relaxed_in": "r²SCAN", "starting_structure": "a calculated one from the Alexandria database"}, "ground_state": {"method": "r²SCAN", "program": "our DFT code", "energy_above_hull_meV_per_atom": 29, "magnetic_order": "ferromagnetic"}, "notes_on_the_results": {"notes": ["Within 1.5 eV of the Fermi level the density of states, per eV and atom and averaged over about 0.1 eV, is highest (1.56) at the lower end of that range. Within 1.5 eV of the Fermi level it is lowest (0.77) at +0.05 eV.", "The remaining notes are on the crystal's structure and ground state.", "Another structure of this formula, one from the Materials Project in space group P-6m2, lies 18 meV per atom below the crystal."]}, "run_times": {"this_property": ["Our DFT code, r²SCAN single point with density of states (4 atoms, 832 k-points, 5,760-point k-mesh for the density of states, spin-polarised): 28 s on 16 vCPUs (AMD EPYC)."]}}